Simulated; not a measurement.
{"formula": "USbAs", "space_group": "P4/nmm", "property": "optical response and colour of a metal", "method": {"name": "r²SCAN", "program": "dft", "known_error": "In our tests on 21 metals, its reflectance near 633 nm missed the measured one by 4 percentage points in the median, but by 19 to 28 in copper, TiN and AuAl₂, and in an earlier test by 38 in VN."}, "notes": ["The spectrum is that of independent particles, without local fields or spin–orbit coupling. The free electrons' damping isn't calculated, but taken as 0.1 eV. The transitions between bands are smeared by 0.1 eV, and their lifetimes, which would smooth peaks and dips, are left out.", "A reflectance is a flat surface's at normal incidence, and the colour is that of its mirror reflection in daylight. They and ε are means over polarisations. The film is free-standing and has that mean ε, and the sunlight is AM1.5G. The sphere is far smaller than the wavelength, and a value for a range is a mean over photon energy.", "These are the figures of the magnetic order that is given, and can change much with that order. The plasma energy and colour can be far off if the moments are false. Correlation, which makes the electrons of a narrow f band heavier, is left out, so the real plasma energies are probably lower. Its magnetic order, with its orbitals, has less symmetry than the structure, and so adds to any difference between polarisations. Domains, or warmth, would average that part out. r²SCAN misplaces the f levels of uranium, so the transitions from or to them are unreliable.", "The lowest plasmon is taken as the first energy at which ε₁ rises through zero with an ε₂ under 2, or under 5 if that zero is sharp. The strongest peak of energy loss can lie far higher. Over 8 eV ε₁ often grazes zero, so the plasmon can be many eV wide, and another zero could have counted. Its energy hasn't been tested against measurement.", "The remaining notes are on the crystal's structure and ground state.", "A partly filled 5f shell has several states in r²SCAN, and a calculation can end in one that is up to 0.1 eV per atom above the lowest, with another gap and another ranking of the magnetic orders. In our tests, r²SCAN's volumes for metals with moments on uranium ran from 4% too small to 7% too large.", "DFT can miss strong correlation in the 5f bands of uranium, so the real states at the Fermi level may be quite different.", "r²SCAN can give a metal moments that are too large, or that the real one lacks, and can choose the wrong order."], "caution": "The crystal's structure or ground state is in some doubt; see the notes after the results.", "structure": {"origin_choice": 2, "cell": {"a": 4.16, "c": 8.615}, "sites": [["U", "2c", 0.25, 0.25, 0.3025], ["Sb", "2a", 0.75, 0.25, 0], ["As", "2c", 0.25, 0.25, 0.6398]], "relaxed_in": "r²SCAN", "starting_structure": "a measured one from the Crystallography Open Database"}, "values": {"unscreened_plasma_energy_of_free_electrons_eV": 2.4, "polarisation_of_plasmon_and_onset": "across c", "lowest_plasmon_eV": 16.77, "interband_onset_eV": null, "reflectance_percent": {"450 nm": 48, "550 nm": 51, "633 nm": 52, "650 nm": 53}, "permittivity_at_633_nm": {"ε1": 2.2, "ε2": 19}, "interband_ε2": {"0.5 eV": 52, "0.75 eV": 48, "1 eV": 32, "1.25 eV": 28, "1.5 eV": 23, "2 eV": 19, "3 eV": 13, "5 eV": 10}, "colour_CIELAB": {"L*": 77, "a*": 0, "b*": 3, "C*": 3}, "sunlight_absorbed_by_an_opaque_piece_percent": 44, "daylight_through_a_10_nm_film_percent": 25, "width_of_hyperbolic_range_eV": null, "absorption_of_a_small_sphere_in_water_um2_per_um3": {"400 to 700 nm": 15, "700 to 1350 nm": 4.7}, "mean_interband_ε2_from_800_to_2500_nm": 35}, "ground_state": {"method": "r²SCAN", "program": "dft", "energy_above_hull_meV_per_atom": 23, "magnetic_order": "antiferromagnetic"}, "notes_on_the_results": {"notes": ["The free electrons' plasma energy is 2.40 eV (2.9 across c and 0.8 along c). The plasmon is given for light polarised across c, where the crystal conducts best. That polarisation's ε₁ first rises through zero at 3.27 eV, but with an ε₂ of 11 that is too damped to count as a plasmon. The lowest zero that is sharp, or has little loss, is the plasmon at 16.77 eV.", "For light polarised across c, the ε₂ of the transitions between bands is already over 1 at 0.3 eV, the lowest energy that is looked at, so no onset is given. A clear window, in which it stays under 1 just above the plasmon, is looked for only where the plasmon lies under 5 eV.", "At 633 nm, by axis, ε is −2.0 + 19i across c and 10 + 18i along c. Depending on the polarisation, the reflectance runs from 47 to 57%, a contrast of 11 points by the unrounded values.", "The absorption of a small sphere of it in water has no strong, clear peak between 0.5 and 5 eV, but rises to 48 μm² per μm³ by 5 eV. The sphere's plasmon needs ε₁ near −3.5 and a small ε₂.", "From 0.3 eV, the lowest energy that is looked at, to 3.39 eV, ε₁ is negative for one polarisation and positive for another, and that is the widest of several such stretches. But to count as hyperbolic it has to be larger in size than ε₂ in both, and no such range is 0.05 eV wide. Within that stretch it comes nearest at 0.48 eV, where ε is −35 + 78i across c and 36 + 20i along c.", "The order of its spins splits polarisations that the structure makes alike, so its contrast between polarisations and any hyperbolic range may owe something to that order, and aren't given as values.", "The remaining notes are on the crystal's structure and ground state.", "The ground state's moments on uranium are the spins alone, without the orbital moments that spin–orbit coupling brings. The real moments on uranium, and their order, may be quite different, and in many such metals they vanish.", "In its magnetic order, a distortion strains the crystal by up to 0.8% and shifts atoms by up to 0.05 Å, which is averaged out in the structure that is given."]}, "run_times": {"this_property": ["r²SCAN single point with independent-particle optics (12 atoms, 300 k-points, 131 empty bands, spin-polarised): 3.5 h on 16 vCPUs (AMD EPYC)."]}}